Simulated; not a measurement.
{"kind": "the pinning of a ferroelectric domain wall by a point defect", "material": "Hf₀.₅Zr₀.₅O₂ (ordered, in planes that alternate along c)", "phase": "the polar orthorhombic phase (Pca2₁), with its long axis a, its polar and spacer layers of oxygen stacked along b, and its polar axis c. Its non-polar parent is taken as the cubic fluorite", "condition": "on its own relaxed lattice", "wall": "180° wall on (100), with the tetragonal pattern reversed and the polar layers in register", "domains": "B is A under the operation (a,b,−c) about a cation's site of the cubic fluorite. The tetragonal pattern is the oxygen columns' alternating shift along a.", "route": "As the wall moves, the threefold oxygens pass through the cations' plane, into the next tetrahedron along c.", "defect": "Gd in place of Hf, with a charge of −1", "site": "at (0, 0, 0) of the non-polar parent's cell", "method": "Plane-wave PAW DFT at 0 K, with no applied field and no zero-point energy, in our DFT code, whose builds are named with the runs below. The main method is r²SCAN+rVV10, on whose forces the structures were relaxed. The periodic cell has 192 sites and two walls, and is 42 Å long. Its vectors are held at the clean cell's, midway through a step. The defect repeats every 7.1 Å along the wall, one to 51 Å², and every energy is for that area. A uniform background balances its charge, with no correction. Its images make a charged sheet, whose field can attract a wall that is more polarisable than a domain. One wall was put at 6 places, 2.6 Å apart. At each, the defect began on its own site, wherever the switching had carried that, and its diffusion wasn't searched. Deep in a domain the defect lies 11.8 Å or more from either wall. Each time DFT relaxed it, the learned potential PET-MAD then relaxed 11 shaken copies, and DFT tried the lowest other forms that it found, and those from the wall's other places, if any. PET-MAD also relaxed up to 12 starts each time with one nearby oxygen moved by about 1 Å. DFT tried up to three low forms from those, and any like forms from the other places, short of a hop, which lowered none of the structures. A wall's stated distance leaves out any slide or lean of under a fifth of a step. At its lowest place, the host's moves and any empty site count from a clean cell whose wall lies only about there, which can shift them by 0.1 Å or more. A climbing elastic band joins each place to the next. It began on the clean wall's path, and on another too where PET-MAD found a lower one from other orders of the moving rows. The values in r²SCAN, PBEsol, LDA and HSE06 are single points on the main method's structures, stretched to each one's own lattice, which tend to agree better than separate relaxations would. Our DFT code's energies are on a shifted 2×2×1 k-mesh, at a cutoff of 540 eV (510 in HSE06). Its search for lower electronic states was on for each of those points, which were closed shells, without spin. Gd's 4f shell is held in the core, as in a 3+ ion.", "numerical_checks": "For 55 cases in AlN, GaN and ZnO, a cell of 1.5 or 2 times the area, with longer columns, changed 54 bindings by 0.012 eV on average (7% of their mean size, and 0.15 eV at most, though some under 0.04 eV rose by half or more), and one by 0.22 eV, or 46% (GaN's N vacancy with a charge of +3, which took another form in the wider cell). But the barrier through the defect, less the clean wall's, fell in 46 of the 47 that have one, on average by about 100% of its mean size, and in nine enough to change its sign. For three defects in PbTiO₃, at 2.25 times the area, those two changes were 27% and 87%. For six at HfO₂'s Pbca wall, at twice the area, they were 7% and 104%, and for a charged vacancy the second changed sign. At another of HfO₂'s (010) walls three bindings fell by 8 to 38%, most for a charged vacancy that had held the wall partway through a step. So barriers, and such bindings, hold only for the cell that is named. Other walls of fluorites, and the niobates, hadn't been compared so. In 16 cases VASP's bindings on the same structures differed by 4% on average. Three times as many shaken copies changed none of 15 defects in AlN, HfO₂ and PbTiO₃ by over 1 meV, but shakes can miss a lower form altogether. Only fluorites can have had such starts, and the method says if they did. ", "series": ["The 180° wall on (100), with the tetragonal pattern reversed and the polar layers in register, moving so that the threefold oxygens pass through the cations' plane, into the next tetrahedron along c, in Hf₀.₅Zr₀.₅O₂ (ordered, in planes that alternate along c), on its own relaxed lattice, with a defect at (0, 0, 0) of the non-polar parent's cell, in a supercell of 192 sites, changing the defect", "The 180° wall on (100), with the tetragonal pattern reversed and the polar layers in register, moving so that the threefold oxygens pass through the cations' plane, into the next tetrahedron along c, with Gd in place of a cation, with a charge of −1, at (0, 0, 0) of the non-polar parent's cell, in a supercell of 192 sites, changing the crystal"], "lab_check": "No measured wall energy, barrier or binding energy was found for HfO₂ or ZrO₂, so these values are unchecked. Of the first twelve 180° walls calculated in Hf₀.₅Zr₀.₅O₂, the main method's lowest is the one that is locally Pbca, which is the one that has been imaged (PMC8814215). That is a weak test, since earlier calculations agree. A preprint's line scans find more La at two of HfO₂'s walls than in the domains (arXiv:2603.15041), and our mark, set beforehand, was that La paired with a vacancy binds by over 0.05 eV at more than half of the walls. It does so at four of the six that were calculated, one of them by only 0.07 eV, and the other two give no binding, since the vacancy hops. That too is weak, as it tests only a sign, and our rule for telling a hop was settled after those runs.", "frame": "The wall lies in the xy plane, with the domain A above it and B below, and a step moves it upwards, so that B grows. From the non-polar parent, A's cations are shifted against its anions towards +x, and B's towards −x, and at a 90° wall both towards +z as well. A row is a line of atoms along x.", "meanings": "The binding energy is how far the lowest of the wall's places lies below the defect deep in the domain that it prefers. It's about zero or negative for a defect that repels the wall. The highest climb is the largest rise from any place to a later one as the wall passes, where steps beyond those calculated are taken to have the clean barrier.", "binding_energy_eV": {"r²SCAN+rVV10": 0.181, "r²SCAN": 0.177, "PBEsol": 0.157, "LDA": 0.168, "HSE06": 0.179}, "energy_deep_in_B_less_that_deep_in_A_eV": {"r²SCAN+rVV10": 0.003, "r²SCAN": 0.005, "PBEsol": 0.004, "LDA": 0.002, "HSE06": 0.007}, "clean_wall's_barrier_eV": {"r²SCAN+rVV10": 0.112, "r²SCAN": 0.105, "PBEsol": 0.116, "LDA": 0.138, "HSE06": 0.106}, "barrier_of_the_step_through_the_defect_upwards_and_downwards_eV": {"r²SCAN+rVV10": [0.008, 0.198], "r²SCAN": [0.01, 0.211], "PBEsol": [0.014, 0.188], "LDA": [0.012, 0.18], "HSE06": [0.019, 0.232]}, "highest_climb_to_pass_the_defect_upwards_and_downwards_eV": {"r²SCAN+rVV10": [0.322, 0.336], "r²SCAN": [0.311, 0.325], "PBEsol": [0.304, 0.309], "LDA": [0.336, 0.339], "HSE06": [0.316, 0.33]}, "agreement": "The methods agree on the sign of the defect's binding energy to the wall, and span 13% of the largest value. The methods disagree on the sign of the barrier of the step through the defect, as the mean of its two directions, less the clean wall's, and span 148% of the largest value. The methods agree on the sign of the highest climb to pass the defect, in the harder direction, less the clean wall's barrier, and span 14% of the largest value.", "as_the_wall_passes": {"states": ["defect deep in A", "wall 6.5 Å below the defect", "top of band 1", "wall 3.9 Å below the defect", "top of band 2", "wall 1.2 Å below the defect", "top of band 3", "wall 1.4 Å above the defect", "top of band 4", "wall 4.0 Å above the defect", "top of band 5", "wall 6.6 Å above the defect", "defect deep in B"], "energies_eV": {"r²SCAN+rVV10": [0.0, 0.019, 0.155, 0.037, 0.124, 0.009, 0.017, -0.181, 0.141, 0.007, 0.097, -0.014, 0.003], "r²SCAN": [0.0, 0.021, 0.149, 0.042, 0.124, 0.024, 0.034, -0.177, 0.135, 0.012, 0.09, -0.013, 0.005], "PBEsol": [0.0, 0.018, 0.152, 0.037, 0.13, 0.018, 0.031, -0.157, 0.147, 0.009, 0.098, -0.013, 0.004], "LDA": [0.0, 0.016, 0.171, 0.034, 0.142, 0.0, 0.012, -0.168, 0.167, 0.004, 0.117, -0.015, 0.002], "HSE06": [0.0, 0.024, 0.152, 0.048, 0.134, 0.034, 0.053, -0.179, 0.138, 0.013, 0.089, -0.013, 0.007]}}, "in_r²SCAN+rVV10": {"clean_wall_energy_mJ_per_m2": 250, "single_domain": {"lattice_Å": {"a": 5.251, "b": 5.039, "c": 5.063}, "change_of_polarisation_as_the_wall_passes_by_Berry_phases_µC_per_cm2": 134.4}, "deep_in_A": {"Gd in place of Hf": {"distances_to_the_nearest_counter_ions_Å": [2.17, 2.25, 2.29, 2.32, 2.32, 2.36, 2.37, 3.19], "Bader_charge": 2.2}, "furthest_move_of_a_host_atom": "O, by 0.22 Å"}, "deep_in_B": {"Gd in place of Hf": {"distances_to_the_nearest_counter_ions_Å": [2.17, 2.25, 2.29, 2.32, 2.32, 2.36, 2.37, 3.18], "Bader_charge": 2.2}, "furthest_move_of_a_host_atom": "O, by 0.22 Å"}, "at_the_lowest_of_the_wall's_places": {"Gd in place of Hf": {"distances_to_the_nearest_counter_ions_Å": [2.17, 2.23, 2.23, 2.33, 2.36, 2.42, 2.62, 2.84], "Bader_charge": 2.2}, "furthest_move_of_a_host_atom": "O, by 0.27 Å"}}, "from_the_last_filled_level_to_the_first_empty_one_on_the_k-mesh_deep_in_A_deep_in_B_and_at_the_lowest_place_eV": {"about": "The charged sheet bends the bands across this cell, which can narrow these by 1 eV or more, and in a squat cell its images can widen them. So they're neither the crystal's gap nor a lone defect's level.", "r²SCAN+rVV10": [4.06, 4.06, 3.77], "HSE06": [5.11, 5.11, 4.8], "with_the_walls_and_no_defect": {"r²SCAN+rVV10": 4.36, "HSE06": 5.48}}, "structure_in_r²SCAN+rVV10": {"about": "The atoms within 3.9 Å of the defect at the lowest of the wall's places, in Å from it.", "atoms": ["Gd 0.000 0.000 0.000", "O -0.572 -1.948 -0.772", "O 1.306 1.025 -1.484", "O 0.364 -0.855 2.032", "O -1.362 1.395 1.276", "O -1.306 1.127 -1.617", "O 1.249 1.657 1.246", "O 2.444 -0.818 0.463", "O -2.696 -0.779 0.423", "O 1.848 -1.698 -2.067", "Zr 2.356 0.051 2.336", "O -0.414 3.284 -0.752", "Zr -2.487 2.375 -0.288", "Zr 2.543 2.366 -0.303", "Hf 0.064 2.387 -2.591", "Zr -2.711 0.063 2.318", "Hf -0.126 2.388 2.663", "O -0.614 -0.956 -3.433", "Zr -2.520 -2.673 -0.303", "Zr 2.576 -2.664 -0.288", "Hf 0.006 -2.719 -2.559", "Hf -0.132 -2.655 2.668", "O 1.187 -3.441 1.158", "Zr 2.518 0.022 -2.918", "Zr -2.511 0.044 -2.925"]}, "run_times": ["r²SCAN+rVV10 relaxation of the unit cell in our DFT code, with starts or steps proposed by the learned potential PET-MAD, and its Berry phases (12 atoms): 55 s on 8 vCPUs (AMD EPYC).", "r²SCAN+rVV10 relaxations and elastic bands of a clean wall in our DFT code, with starts or steps proposed by the learned potential PET-MAD and a rough term for long-range fields (96 atoms): 1,049 s on 16 vCPUs (AMD EPYC).", "r²SCAN+rVV10 single points in our DFT code, with a search for lower electronic states, 3 runs (96 to 192 atoms): 514 to 3,723 s each on 16 vCPUs (AMD EPYC, Intel Xeon, Intel Xeon 6975P-C).", "r²SCAN+rVV10 relaxations and elastic bands of the clean wall in the defect's cell, in our DFT code, with starts or steps proposed by the learned potential PET-MAD (192 atoms): 2,527 s on 32 vCPUs (AMD EPYC).", "r²SCAN+rVV10 relaxations of the defect with the wall at one place, in our DFT code, with starts or steps proposed by the learned potential PET-MAD, 8 runs (192 atoms): 201 to 655 s each on 16 vCPUs (AMD EPYC, Intel Xeon).", "r²SCAN+rVV10 relaxations in our DFT code, where the defect's forms at the wall's places differed, from each other's: 7 s on 16 vCPUs (AMD EPYC).", "a search by the learned potential PET-MAD for forms of the defect with one anion moved far, and r²SCAN+rVV10 relaxations in our DFT code of any low ones, 8 runs (192 atoms): 99 to 283 s each on 16 vCPUs (AMD EPYC).", "r²SCAN+rVV10 elastic bands of one step of the wall, in our DFT code, with starts or steps proposed by the learned potential PET-MAD, 5 runs (192 atoms): 996 to 1,829 s each on 16 vCPUs (AMD EPYC, AMD EPYC 9R45, Intel Xeon 6975P-C).", "r²SCAN relaxation of the unit cell in our DFT code, with starts or steps proposed by the learned potential PET-MAD, and its Berry phases (12 atoms): 61 s on 8 vCPUs (AMD EPYC).", "r²SCAN single points in our DFT code, with a search for lower electronic states, 2 runs (192 atoms): 1,567 to 4,682 s each on 16 vCPUs (AMD EPYC, Intel Xeon).", "PBEsol relaxation of the unit cell in our DFT code, with starts or steps proposed by the learned potential PET-MAD, and its Berry phases (12 atoms): 62 s on 8 vCPUs (AMD EPYC).", "PBEsol single points in our DFT code, with a search for lower electronic states, 2 runs (192 atoms): 370 to 2,413 s each on 16 vCPUs (Intel Xeon, Intel Xeon 6975P-C).", "LDA relaxation of the unit cell in our DFT code, with starts or steps proposed by the learned potential PET-MAD, and its Berry phases (12 atoms): 55 s on 8 vCPUs (AMD EPYC).", "LDA single points in our DFT code, with a search for lower electronic states, 2 runs (192 atoms): 613 to 2,725 s each on 16 vCPUs (Intel Xeon, Intel Xeon 6975P-C).", "HSE06 relaxation of the unit cell in our DFT code, with starts or steps proposed by the learned potential PET-MAD (12 atoms): 60 s on 8 vCPUs (AMD EPYC).", "HSE06 single points in our DFT code, with a search for lower electronic states (192 atoms): 3,895 s on 32 vCPUs (AMD EPYC).", "HSE06 single points in our DFT code, with a search for lower electronic states (192 atoms): 318 s on one H100."]}